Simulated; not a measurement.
{"formula": "MgMn2Br6", "space_group": "C2/m", "property": "magnetocrystalline anisotropy and orbital moments", "method": {"name": "r²SCAN with spin–orbit coupling, in the projected form, by second variation", "program": "dft", "known_error": "On insulators with first-row d³ or high-spin d⁵ ions in our tests, it missed the measured anisotropy by up to 0.35 meV per magnetic atom. On eight of those in the DFT code, second variation missed by up to 0.13 meV, which was half of that crystal's measured value, and gave the wrong sign for one with a tiny anisotropy. r²SCAN has no unique form for spins that can tilt. On 60 random magnets with small cells, in the DFT code but with older PAW data and coarser k-meshes, the spin–orbit part in its multicollinear form, which we trust less, differed from the projected form's by a median of 21%, and had the other sign for 6. In the projected form, second variation came within 10% of self-consistent runs for 56 of the 58 of those that had both."}, "notes": ["These values belong to the calculated collinear order, which may well not be the real one, and another order would have others.", "The anisotropy is for 0 K, and includes the dipolar energy. We haven't tested the orbital moments against measurements.", "An element's sites are numbered as they come in the structure.", "The remaining notes are on the crystal's structure and ground state.", "In our tests on five chlorides and bromides, the gap in r²SCAN with a U was up to 1.5 eV too narrow.", "r²SCAN+U+rVV10 can choose the wrong magnetic order, or give one to a crystal that really has none."], "caution": "Some of these results are doubtful; see the notes after them.", "structure": {"cell": {"a": 16.757, "b": 3.85, "c": 7.688, "beta": 103.1}, "sites": [["Mg", "2a", 0, 0, 0], ["Mn", "4i", 0.3337, 0, 0.6672], ["Br", "4i", 0.1638, 0, 0.0865], ["Br", "4i", 0.1684, 0, 0.5789], ["Br", "4i", 0.4987, 0, 0.7576]], "relaxed_in": "r²SCAN+U+rVV10 (U = 1.7 eV on Mn)", "starting_structure": "a calculated one from the Alexandria database"}, "values": {"anisotropy_constant_MJ_per_m3": 0.047, "anisotropy_energy_meV_per_magnetic_atom": 0.035, "easy_axis": "b", "hard_axis": "[0.07 0 1]", "direction_is_clear_of_the_known_error": false, "orbital_moments_μB": {"spins along b": {"Mn": 0.012, "Br1": 0.002, "Br2": 0.003}, "spins along [1 0 0.19]": {"Mn": 0.012, "Br1": 0.002, "Br2": 0.002}}}, "ground_state": {"method": "r²SCAN+U+rVV10", "program": "dft", "energy_above_hull_meV_per_atom": 0, "magnetic_order": "antiferromagnetic"}, "notes_on_the_results": {"notes": ["In the calculated order, spins are parallel out to 3.86 Å, and opposed in 3/4 of the Mn–Mn pairs at 6.65 Å and in none at 6.68 Å. The real crystal's pattern can be another.", "Spin–orbit coupling is added to the collinear state by second variation. In r²SCAN the spin moments within atomic spheres are Mn ±4.52, Br1 ±0.06, Br2 ±0.09 μB. This calculation leaves out the U, so its moments and gap differ from the ground state's. Without spin–orbit coupling, and on a rough k-mesh, the gap is about 2.8 eV.", "The easiest direction comes out as b. Spins along [1 0 0.19] cost 0.0352 meV per magnetic atom more, and along [0.07 0 1], the hardest, 0.0987. The barrier between the first two is K = 0.047 MJ/m³. K is less than semilocal functionals usually miss by in an insulator, so which direction is easier isn't settled.", "In meV per magnetic atom, the energy along [1 0 0.19] less that along b is made of −0.023 from spin–orbit coupling in second variation and +0.058 from the dipolar fields between the atoms (without a sample's shape). Half the change in each element's spin–orbit energy is Mg +0.000, Mn −0.007, Br −0.015. That splits what two elements cause together equally between them, and would add up to the first part if second order were exact.", "Orbital moments are means over a site's atoms, projected on orthogonalised (Löwdin) atomic orbitals, in second variation, and positive where parallel to the atom's spin.", "The dipolar part is summed over the spin density of the run without spin–orbit coupling. It leaves out each atom's field on itself, taking an atom to be all the points that lie nearest to it.", "In its projected form, r²SCAN sees the spin density only along the direction that is being tested, so a tilt of the spins away from that direction has no exchange field.", "The finest k-mesh has 192 points, with a smearing of 0.05 eV. The directions are compared by their free energies at that smearing. The PAW data and the cutoff, of 528 eV, are the defaults of the DFT code."]}, "run_times": {"this_property": ["r²SCAN single point (18 atoms, 24 k-points, spin-polarised): 17 s on 4 vCPUs (Intel Xeon).", "NumPy and SciPy, dipolar sum over the spin density: 13 s on 4 vCPUs (Intel Xeon).", "r²SCAN single point with force-theorem magnetic anisotropy, continued from the converged state, 2 runs (18 atoms, 24 k-points, spin-polarised): 79 s and 2.9 min (192-point k-mesh for the non-self-consistent bands) on 4 vCPUs (Intel Xeon).", "Together these used 19 vCPU-minutes."]}}